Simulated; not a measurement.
{"formula": "Y2PtSn4", "space_group": "Amm2", "property": "orbital make-up of the electronic states", "method": {"name": "r²SCAN, with Löwdin's projections of the states", "program": "our DFT code", "known_error": "In our tests on 61 crystals, our DFT code and VASP agreed within 0.05 eV on a centre and 1 point on a share nine times in ten, but another choice of orbitals often changes a share by 10 to 60% of itself, and typically moves a centre by 0.1 eV, or by 0.3 for an early metal's d and 0.7 for a metal's p."}, "notes": ["Our DFT code projects the states on free atoms' orbitals, made orthogonal by Löwdin's method, and our own script averages over energy, so counts and shares are approximate.", "A shell's centre is the mean energy of the middle 80% of its filled states, over all its element's atoms, and its marks are the means around their 10% and 90% points. Its count includes its share of the bonds, so a formally empty shell has one too.", "Energies are from the Fermi level, and states are counted down to −12 eV, or −17 for Y 4d, Sn 5s and Sn 5p. A shell may have gaps between its marks, so its centre is a mean and needn't be a level. Weight in a distant band can pull a mark far out, and the centre too.", "Densities of states are of both spins, and are converged to about 5%, except beside narrow peaks and in dips. Those at the Fermi level are averaged over about 0.1 eV, so beside a steep edge they take in its tail.", "The rest of the states lies in shells that aren't named, such as most elements' outer s, or in no orbital, as between the atoms. Most metals' empty p shells aren't projected on, so their neighbours' counts and shares take in part of that weight.", "The d shell of Y is wide enough to take in part of the neighbours' states, so its weight in the filled states and at the Fermi level can be too high.", "These states are calculated without spin–orbit coupling, which would split Pt 5d and Sn 5p.", "The remaining notes are on the crystal's structure and ground state.", "r²SCAN puts grey tin, the reference for Sn, about 0.1 eV per atom too far below white tin, the metal (against the real difference in Mehl et al., arXiv:2010.07168). So a metal's formation energy can be about 0.1 eV too high for each Sn atom, as our fit to measured intermetallics also finds, with a wide scatter. That changes its energy above the hull only where elemental Sn is a competing phase."], "values": {"filled_shells": {"Y 4d": {"electrons_per_atom": 2.1, "centre_eV": -2.32, "lower_mark_eV": -7.0, "upper_mark_eV": -0.5}, "Pt 5d": {"electrons_per_atom": 9.1, "centre_eV": -3.78, "lower_mark_eV": -5.4, "upper_mark_eV": -1.9}, "Sn 5s": {"electrons_per_atom": 1.4, "centre_eV": -7.69, "lower_mark_eV": -10.1, "upper_mark_eV": -2.9}, "Sn 5p": {"electrons_per_atom": 2.8, "centre_eV": -3.09, "lower_mark_eV": -7.3, "upper_mark_eV": -0.8}}, "states_at_the_fermi_level_per_eV_per_atom": 0.29, "mean_states_per_eV_per_atom_in_ranges_from_the_fermi_level": {"−1.5 to 0 eV": 0.54, "−0.3 to 0 eV": 0.31, "0 to 0.3 eV": 0.3, "0 to 1.5 eV": 0.39}, "shares_at_the_fermi_level_percent": {"Sn 5p": 42, "Y 4d": 41, "Pt 5d": 8, "Sn 5s": 5, "the rest": 5}, "states_at_the_fermi_level_per_eV_per_atom_of_its_element": {"Y 4d": 0.41, "Pt 5d": 0.16, "Sn 5s": 0.026, "Sn 5p": 0.21}}, "structure": {"cell": {"a": 4.356, "b": 4.32, "c": 18.661}, "sites": [["Y", "2a", 0, 0, 0], ["Y", "2b", 0.5, 0, 0.2178], ["Pt", "2a", 0, 0, 0.7815], ["Sn", "2a", 0, 0, 0.37], ["Sn", "2a", 0, 0, 0.644], ["Sn", "2b", 0.5, 0, 0.5453], ["Sn", "2b", 0.5, 0, 0.8681]], "relaxed_in": "r²SCAN", "starting_structure": "a guess, made by putting other elements into a known structure and scaling its cell"}, "ground_state": {"method": "r²SCAN", "program": "our DFT code", "energy_above_hull_meV_per_atom": 101, "magnetic_order": "none"}, "notes_on_the_results": {"notes": ["Within 1.5 eV of the Fermi level the density of states, per eV and atom and averaged over about 0.1 eV, is highest (0.81) at +1.30 eV. Within 1.5 eV of the Fermi level it is lowest (0.19) at +0.70 eV."]}, "run_times": {"this_property": ["Our DFT code, r²SCAN single point with density of states (7 atoms, 648 k-points, 3,840-point k-mesh for the density of states): 65 s on 16 vCPUs (AMD EPYC)."]}}